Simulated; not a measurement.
{"fragment": "CH3C(O)CCCH2", "formula": "C5H5O", "face": "CsCl-type RuSi(110)", "about": "Part of a network of reactions for the thermal atomic layer deposition of RuSi on itself. The slab was cut from the crystal at rev-vdW-DF2's lattice (a = 2.931 Å), and is 6.3 Å thick, with its lowest 50% of atoms held and Ru and Si outermost. In rev-vdW-DF2 it had the lowest surface energy of 8 endings of 5 low-index faces that aren't polar, each in its smallest cell, at chemical potentials midway between those of the film's equilibria with its two neighbouring solids. In rev-vdW-DF2's tests of this slab with Cl, CO and an adatom, a finer k-mesh than the energies' moved an energy of adsorption by up to 0.03 eV (1.5%), a wider cell (where the site was the same) by 0.02 eV (1.1%), and more held layers by 0.04 eV (2.2%), where the percentages are of those energies' mean size. The film is taken to be this form of the crystal, though it may grow in another, or be amorphous.", "method": "Plane-wave PAW DFT. rev-vdW-DF2 made the structures and vibrations, from starts that learned potentials proposed, and r²SCAN+rVV10, optB88-vdW and RPBE are single points on those structures. optB88-vdW is close kin to rev-vdW-DF2, so their agreement shows little, and RPBE has no dispersion, so it binds large fragments too weakly. A star marks what is adsorbed. Each fragment is alone in its cell on a clean face, where a film that grows is crowded and rough. Energies are electronic, with no zero-point energy unless they say so. The slab is Ru32Si32, with its lowest 32 atoms held, in a cell of 0.97 nm² by 25 Å, with a dipole correction. Its k-mesh is 2×2 shifted for structures and 3×3 for energies, which are extrapolated from a Gaussian smearing of 0.2 eV. Each energy had a search for lower electronic states. rev-vdW-DF2's also tested for a magnet, and the other methods have spin only where it found one. Free molecules and solids were relaxed in rev-vdW-DF2 too, in cells and meshes of their own, and each method has one cutoff for them and the slab. Atoms count as bonded within 1.22 times the sum of their covalent radii plus 0.1 Å, and hollows of different stacking aren't told apart. Wavenumbers are with the slab held still, so by the reduced mass the stretch of a bond to one of its atoms is too low, by up to about half where that atom is much the lighter.", "search": "The learned potential PET-MAD relaxed 112 starts, which were made by docking it at random sites. It then tried 96 changes to the lowest. Another learned potential relaxed 144 more starts. DFT relaxed 5 of the proposed structures.", "known_errors": ["Against 9 binding energies of H, O and small molecules on Ru, Rh and Ir, derived from measurements, the mean absolute error was 0.33 eV (29% of the mean size) in rev-vdW-DF2, 0.49 (43%) in r²SCAN+rVV10, 0.33 (29%) in optB88-vdW and 0.29 (25%) in RPBE. In rev-vdW-DF2, all of them were too strong. RPBE's error is mostly that of NH₃ and two alkanes, which it binds too weakly or not at all. In rev-vdW-DF2, 7 differences between them of over 0.2 eV (0.61 on average) were 25% off, and 100% had the right sign. So rev-vdW-DF2 missed our pass mark (0.2 eV and 25%, with differences under 50% off and 85% right in sign). Trends between faces are barely tested. No measured case had a halogen, a precursor or a large ligand, or was on Mo or a compound.", "A random 75 early fragments were searched again, about three times as hard and from another seed. In rev-vdW-DF2 that found a state over 0.1 eV lower (3% of a mean formation energy) in 6 of them, by at most 0.8 eV. The larger ones among them had had about 50 to 65 starts on PET-MAD, where later ones have 112."], "formation_energy_eV": {"reaction": "5 CH4(g) + H2O(g) → CH3C(O)CCCH2* + 8.5 H2(g)", "rev-vdW-DF2": 5.47, "r²SCAN+rVV10": 6.14, "optB88-vdW": 5.45, "RPBE": 7.46, "range": "2.01 eV, 33% of their mean size (0.69 eV without RPBE)", "signs": "agree"}, "in_rev-vdW-DF2": {"bonded": "C to 1 Ru; C to 1 Ru and 1 Si (×2); O to 1 Ru", "bonds_to_the_slab_Å": {"C1–Ru(s)": [2.26], "C4–Si(s)": [1.89], "C4–Ru(s)": [2.29], "C5–Si(s)": [1.98], "C5–Ru(s)": [2.14], "O11–Ru(s)": [2.2]}, "own_bonds_Å": {"C1–C4": 1.46, "C4–C5": 1.44, "C5–C6": 1.44, "C6–C7": 1.5, "C6–O11": 1.27}, "bader_charge_e": -1.69, "bader_charges_e": {"C1": -0.14, "C4": -0.74, "C5": -0.69, "C6": 0.8, "C7": 0.01, "O11": -1.09}, "work_function_eV": {"clean": 5.14, "with_it": 4.4}, "d_band_centre_of_the_bonded_atoms_when_clean_eV": -1.33, "largest_move_of_a_slab_atom_Å": 0.29, "wavenumbers_cm-1": "54 92 145 174 208 250 275 329 385 448 494 561 587 666 700 792 912 968 993 1008 1092 1229 1335 1370 1389 1414 1425 1444 2948 2979 3011 3045 3054", "poses_and_their_eV_above_it_on_the_structures_mesh": [["C to 1 Ru; C to 1 Ru and 1 Si (×2); O to 1 Ru", 0.0], ["C to 1 Ru; C to 1 Ru and 1 Si (×2); O to 1 Ru", 0.06], ["C to 1 Ru; C to 2 Ru; C to 1 Ru and 1 Si; O to 1 Ru", 0.13], ["C to 1 Ru; C to 2 Ru; C to 1 Ru and 1 Si; O to 1 Si", 0.4], ["C to 1 Ru (×2); C to 1 Ru and 1 Si; O to 1 Si", 0.44]], "structure_Å": "C1 0.00 0.00 1.98; H2 0.84 -0.30 2.62; H3 -0.97 -0.27 2.42; C4 0.06 1.32 1.37; C5 0.94 2.45 1.48; C6 1.94 2.83 2.43; C7 1.91 2.36 3.86; H8 2.46 3.05 4.50; H9 2.39 1.37 3.92; H10 0.87 2.24 4.21; O11 2.87 3.63 2.09; Ru(s) -0.01 -0.99 -0.04; Si(s) -1.20 1.59 -0.02; Ru(s) 1.76 1.35 -0.16; Si(s) 0.63 3.81 0.07; Ru(s) 3.26 3.80 -0.06"}, "run_times": ["a search for a fragment's poses with the learned potential PET-MAD (75 atoms): 698 s on 16 vCPUs (Intel Xeon).", "relaxations with a learned potential, and not DFT (75 atoms): 28 s on one shared H100.", "rev-vdW-DF2 relaxation of a slab, 6 runs (64 to 75 atoms): 22 to 473 s each on 16 vCPUs (AMD EPYC, Intel Xeon).", "rev-vdW-DF2 single point on a slab, with a search for lower electronic states, 3 runs (64 to 75 atoms): 13 to 235 s each on 16 vCPUs (AMD EPYC, Intel Xeon).", "r²SCAN+rVV10 single point on a slab, with a search for lower electronic states, 2 runs (64 to 75 atoms): 79 to 110 s each on 16 vCPUs (AMD EPYC).", "optB88-vdW single point on a slab, with a search for lower electronic states, 2 runs (64 to 75 atoms): 22 to 46 s each on 16 vCPUs (AMD EPYC, Intel Xeon).", "RPBE single point on a slab, with a search for lower electronic states, 2 runs (64 to 75 atoms): 19 to 30 s each on 16 vCPUs (AMD EPYC).", "rev-vdW-DF2 force constants of an adsorbate by finite differences in the DFT code, 2 runs (75 atoms): 316 to 397 s each on 16 vCPUs (AMD EPYC)."]}